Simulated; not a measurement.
{"formula": "Li2SiO3", "space_group": "Cmc2_1", "property": "Seebeck coefficient against doping and temperature", "of": {"carriers": "holes"}, "method": {"name": "Boltzmann equation at a constant relaxation time, on HSE06's bands with spin–orbit coupling, as our own script fitted them to its levels and r²SCAN's", "program": "The DFT code and BoltzTraP2 26.3.1", "known_error": "In our only tests with gaps over 1 eV in r²SCAN, on three oxides and TiCoSb, whose gaps reach 2.2 eV, it fell short of all 14 measured coefficients, typically by a third."}, "notes": ["BoltzTraP2 interpolated the bands from 166 k-points that symmetry leaves distinct, and misses further points near the edges by about 1 meV.", "Each mass is that of one parabolic band with as many holes and the same conductivity or Seebeck coefficient.", "The values without an axis are for grains of all orientations side by side.", "While one sign of carrier conducts, the coefficient depends on how the relaxation time changes with energy, and not on its length. The second set of values has scattering in proportion to the density of states, which in doped crystals missed measurements by more, nearly always falling short, and sometimes had the wrong sign.", "Doping only moves the Fermi level in the static crystal's bands, which is crude at 10²¹ per cm³. Phonon drag and polarons are left out, and whether the crystal can be so doped or so heated isn't calculated.", "The remaining notes are on the crystal's structure and ground state.", "The gap in r²SCAN is typically 20 to 30% too narrow, by our tests."], "caution": "Some of these results are doubtful; see the notes after them.", "values": {"net_doping_per_cm3": [1e+18, 1e+19, 1e+20, 1e+21], "seebeck_coefficient_microvolt_per_K": {"300 K": [688, 490, 294, 123], "600 K": [784, 585, 388, 200], "900 K": [831, 633, 435, 240]}, "seebeck_coefficient_with_scattering_by_density_of_states_microvolt_per_K": {"300 K": [631, 433, 240, 74], "600 K": [718, 520, 322, 135], "900 K": [771, 573, 375, 182]}, "seebeck_coefficient_by_axis_microvolt_per_K": {"a": {"300 K": [684, 486, 290, 120], "600 K": [775, 576, 379, 190], "900 K": [818, 620, 422, 226]}, "b": {"300 K": [694, 496, 301, 131], "600 K": [801, 603, 406, 219], "900 K": [850, 652, 454, 259]}, "c": {"300 K": [686, 488, 293, 120], "600 K": [779, 581, 383, 195], "900 K": [826, 628, 430, 236]}}, "conductivity_over_relaxation_time_1e18_per_ohm_m_s": {"300 K": [0.011, 0.11, 1.1, 10], "600 K": [0.0091, 0.091, 0.9, 8.4], "900 K": [0.0072, 0.072, 0.72, 6.8]}, "conductivity_over_relaxation_time_by_axis_1e18_per_ohm_m_s": {"a": {"300 K": [0.011, 0.11, 1.1, 10], "600 K": [0.009, 0.09, 0.89, 8.2], "900 K": [0.0068, 0.067, 0.67, 6.2]}, "b": {"300 K": [0.0079, 0.079, 0.79, 7.8], "600 K": [0.0073, 0.073, 0.73, 7.1], "900 K": [0.0064, 0.064, 0.63, 6.2]}, "c": {"300 K": [0.013, 0.13, 1.3, 12], "600 K": [0.011, 0.11, 1.1, 10], "900 K": [0.0085, 0.085, 0.84, 7.9]}}, "fermi_level_below_the_valence_band_top_eV": {"300 K": [-0.14, -0.08, -0.02, 0.07], "600 K": [-0.35, -0.23, -0.11, 0.03], "900 K": [-0.58, -0.4, -0.22, -0.03]}, "conductivity_mass_in_electron_masses": {"300 K": [2.6, 2.6, 2.6, 2.8], "600 K": [3.1, 3.1, 3.1, 3.3], "900 K": [3.9, 3.9, 3.9, 4.2]}, "seebeck_mass_in_electron_masses": {"300 K": [4.5, 4.5, 4.5, 4.6], "600 K": [4.7, 4.7, 4.7, 4.8], "900 K": [4.5, 4.5, 4.5, 4.5]}, "highest_power_factor_over_relaxation_time_1e10_W_per_m_K2_s": {"300 K": 15, "600 K": 34, "900 K": 39}, "doping_at_that_power_factor_per_cm3": {"300 K": 8e+20, "600 K": 1e+21, "900 K": 1e+21}, "seebeck_coefficient_at_that_power_factor_microvolt_per_K": {"300 K": 137, "600 K": 200, "900 K": 240}, "gap_of_these_bands_eV": 7.17}, "structure": {"cell": {"a": 9.353, "b": 5.364, "c": 4.665}, "sites": [["Li", "8b", 0.1741, 0.1562, 0], ["Si", "4a", 0, 0.3281, 0.4959], ["O", "4a", 0, 0.3845, 0.8503], ["O", "8b", 0.1452, 0.1901, 0.4128]], "relaxed_in": "r²SCAN", "starting_structure": "a measured one from the Crystallography Open Database"}, "ground_state": {"method": "r²SCAN", "program": "dft", "energy_above_hull_meV_per_atom": 0, "magnetic_order": "none"}, "notes_on_the_results": {"notes": ["The bands are r²SCAN's, corrected by a fit to HSE06's own levels at 64 k-points. Near the edges the fit misses a point that is left out of it by about 1 meV, on average.", "The bands have a gap of 7.17 eV, against a gap of 6.07 eV in r²SCAN with spin–orbit coupling.", "Within 0.3 eV of their top, the valence bands have maxima at the zone-boundary point k = (0, 0, 0.5) (one valley, shared by 2 bands) and at a point near k = (0, 0.6, 0) (2 valleys, 0.17 eV lower). Here k is in the reciprocal axes of the conventional cell. Valleys with a barrier of under 15 meV between them count as one.", "The highest power factor is sought among the dopings of 10¹⁷ to 10²¹ per cm³ that give the coefficient the carriers' own sign, and leave the Fermi level within 0.5 eV of the gap. At 600 and 900 K it is still rising at one of those limits."]}, "run_times": {"this_property": ["r²SCAN+SOC single point with band energies, 4 runs (12 atoms, 96 k-points): from 8 s (bands at 27 k-points) to 14 s (bands at 111 k-points) on 16 vCPUs (AMD EPYC), summing to 39 s.", "Gaussian-process model of a hybrid's correction to the bands, 3 runs: 2 to 3 s each on 4 vCPUs (AMD EPYC), summing to 7 s.", "HSE06+SOC single point with band energies, 2 runs (12 atoms, 48 k-points, light settings): 47 s (bands at 20 k-points) and 48 s (bands at 28 k-points) on 16 vCPUs (AMD EPYC).", "BoltzTraP2, band interpolation and Boltzmann transport (12 atoms, 14 bands, 166 irreducible k-points): 9 s on 4 vCPUs (AMD EPYC).", "BoltzTraP2, band interpolation and search for valleys (12 atoms, 14 bands, 166 irreducible k-points): 4 s on 4 vCPUs (AMD EPYC).", "Together these used 37 vCPU-minutes."]}}